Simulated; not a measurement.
{"formula": "KTl2CuCl5", "space_group": "I4cm", "property": "orbital make-up of the electronic states", "method": {"name": "r²SCAN+U+rVV10 (U = 3 eV on Cu), with Löwdin's projections of the states", "program": "our DFT code", "known_error": "In our tests on eleven compounds of Cr to Ni, VASP's U, which acts on other orbitals than our DFT code's, gave the d states 1 to 9 points more of the valence edge, in one made the lowest empty state another band's, and moved the d states' centre up by up to 0.4 eV and the anion's p down by up to 0.6 in the five where those were compared, while another choice of orbitals often changes a share by 10 to 60% of itself."}, "notes": ["Our DFT code projects the states on free atoms' orbitals, made orthogonal by Löwdin's method, and our own script averages over energy, so counts and shares are approximate.", "A shell's centre is the mean energy of the middle 80% of its filled states, over all its element's atoms, and its marks are the means around their 10% and 90% points. Its count includes its share of the bonds, so a formally empty shell has one too.", "Energies are from the valence-band top, and states are counted down to −12 eV, or −17 for K 3p, Tl 6s, Tl 6p and Cl 3p. A shell may have gaps between its marks, so its centre is a mean and needn't be a level. Weight in a distant band can pull a mark far out, and the centre too.", "The U lowers the filled states of the shell that it acts on and raises the empty ones, so these figures depend on its size.", "The shares of the highest filled and the lowest empty state are means over any states that are degenerate with them. Those within 0.3 eV can differ, since a flatter band nearby can outweigh that state.", "The rest of the states lies in shells that aren't named, such as most elements' outer s, or in no orbital, as between the atoms. Most metals' empty p shells aren't projected on, so their neighbours' counts and shares take in part of that weight.", "These states are calculated without spin–orbit coupling, which would split Tl 6p.", "The remaining notes are on the crystal's structure and ground state.", "In our tests on five chlorides and bromides, the gap in r²SCAN with a U was up to 1.5 eV too narrow.", "r²SCAN+U+rVV10 can choose the wrong magnetic order, or give one to a crystal that really has none.", "Where Cu is beyond divalent, the gap and the moments can be false: r²SCAN with a U gave both to LaCuO₃, whose films are paramagnetic metals (Wang et al., arXiv:2504.07369, 2025).", "With a U, an order of the d orbitals can distort a crystal far more than it really does."], "caution": "The crystal's structure or ground state is in some doubt; see the notes after the results.", "structure": {"cell": {"a": 8.085, "c": 14.572}, "sites": [["K", "4a", 0, 0, 0], ["Tl", "8c", 0.1571, 0.6571, 0.2456], ["Cu", "4b", 0.5, 0, 0.4956], ["Cl", "4a", 0, 0, 0.2455], ["Cl", "8c", 0.151, 0.651, 0.8999], ["Cl", "8c", 0.1561, 0.6561, 0.5943]], "relaxed_in": "r²SCAN+U+rVV10 (U = 3 eV on Cu)", "starting_structure": "a calculated one from the Alexandria database"}, "values": {"filled_shells": {"K 3p": {"electrons_per_atom": 6.0, "centre_eV": -12.38, "lower_mark_eV": -12.4, "upper_mark_eV": -12.4}, "Tl 6s": {"electrons_per_atom": 1.9, "centre_eV": -3.19, "lower_mark_eV": -5.3, "upper_mark_eV": -0.3}, "Tl 6p": {"electrons_per_atom": 0.9, "centre_eV": null, "lower_mark_eV": null, "upper_mark_eV": -1.3}, "Cu 3d": {"electrons_per_atom": 9.4, "centre_eV": -3.69, "lower_mark_eV": -5.1, "upper_mark_eV": -1.4}, "Cl 3p": {"electrons_per_atom": 5.5, "centre_eV": -2.22, "lower_mark_eV": -4.4, "upper_mark_eV": -0.9}}, "shares_within_0.3_eV_of_the_valence_band_top_percent": {"Cl 3p": 59, "Tl 6s": 30, "Cu 3d": 7, "Tl 6p": 2, "the rest": 2}, "shares_within_0.3_eV_of_the_conduction_band_bottom_percent": {"Cu 3d": 50, "Cl 3p": 39, "Tl 6s": 7, "Tl 6p": 2, "the rest": 2}, "shares_of_the_highest_filled_state_percent": {"Cl 3p": 53, "Tl 6s": 27, "Cu 3d": 19, "Tl 6p": 1, "the rest": 1}, "shares_of_the_lowest_empty_state_percent": {"Cu 3d": 59, "Cl 3p": 34, "Tl 6s": 3, "Tl 6p": 2, "the rest": 2}}, "ground_state": {"method": "r²SCAN+U+rVV10", "program": "our DFT code", "energy_above_hull_meV_per_atom": 37, "magnetic_order": "antiferromagnetic"}, "notes_on_the_results": {"notes": ["Part of Tl 6p lies far down, among the s bands, which pull its lower mark down to −14.7 eV, and can pull its centre too, which comes out at −5.29 eV, so neither is given as a value.", "The highest energy at which K 3p holds most of the states is −12.35 eV, and the next band begins 2.35 eV above that.", "The remaining notes are on the crystal's structure and ground state.", "The crystal's relaxation began in space group I4/mcm with 18 atoms in the primitive cell, and didn't keep that symmetry.", "The electrons with a U may settle in several states, and this is the lowest that a search found in this cell.", "The ground state's band edges weren't searched for again with spin–orbit coupling, so its gap with that may be too wide."]}, "run_times": {"this_property": ["Our DFT code, r²SCAN+U+rVV10 single point with density of states (36 atoms, 48 k-points, 245-point k-mesh for the density of states, spin-polarised): 4.9 min on 16 vCPUs (AMD EPYC)."]}}